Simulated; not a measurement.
{"formula": "Sr3Ag2", "space_group": "R-3", "property": "surface energy and work function", "of": {"face": "(0 1 -1 2)", "terminations": ["Ag, with Sr at 0.67 Å beneath it as cut", "Sr, with SrAg at 0.23 Å beneath it as cut"]}, "method": {"name": "r²SCAN on a slab", "program": "dft", "known_error": "In our r²SCAN tests, work functions were 0.2 eV too low on average and up to 0.7 (37 faces of 16 crystals), and five elements' mean surface energies within 21% of measurement; compounds' are untested."}, "notes": ["The surface stress is rough: in our test on one face of a metal, it went from 0.8 to 1.9 N/m with the mesh and the thickness.", "The cut breaks 15.3 Sr–Ag (3.26 to 3.95 Å), 10.6 Sr–Sr (3.84 to 4.35 Å) and 1.2 Ag–Ag (2.92 Å) bonds per nm², for the two new faces together.", "The slab's two sides differ, so its energy and stress are their means, and any pair of numbers is in the order of the terminations.", "The slab is bare and stoichiometric. A learned potential (PET-OMat) chose its cut and starting positions, from which r²SCAN relaxed it, with its middle held. A reconstruction may have been missed, and no other thickness was tried."], "caution": "The crystal's structure or ground state is in some doubt; see the notes after the results.", "values": {"mean_surface_energy_J_per_m2": 0.53, "work_function_eV": [2.95, 2.67], "mean_tensile_surface_stress_averaged_over_directions_N_per_m": 0.3, "outer_atoms_move_out_from_slab_middle_A": [{"Ag": -0.41}, {"Sr": 0.01}]}, "structure": {"cell": {"a": 10.006, "c": 18.578}, "sites": [["Sr", "3a", 0, 0, 0], ["Sr", "6c", 0, 0, 0.2067], ["Sr", "18f", 0.0191, 0.2598, 0.5943], ["Ag", "18f", 0.0259, 0.6006, 0.5618]], "relaxed_in": "r²SCAN", "starting_structure": "a measured one from the Crystallography Open Database", "slab": {"atoms": 30, "thickness_A": 12.7, "surface_cell": {"a": 8.47, "b": 10.01, "gamma": 90.0}}}, "ground_state": {"method": "r²SCAN", "program": "dft", "energy_above_hull_meV_per_atom": 0, "magnetic_order": "none"}, "notes_on_the_results": {"notes": ["Another cut of this face gives 0.53 J/m², as the mean of its two sides.", "Another cut of this face gives 0.61 J/m².", "The remaining notes are on the crystal's structure and ground state.", "Learned potentials relaxed some other structures of this formula and put them higher, and DFT didn't calculate them, so one may still be lower."]}, "run_times": {"this_property": ["The learned potential PET-OMat, first guess at the structure, which DFT may not use (15 atoms): 8 s on 4 vCPUs (Intel Xeon).", "The learned potential PET-OMat, screening and relaxations of candidate slabs, 3 runs (at most 112 atoms): from 59 s (1 face) to 2.9 min (15 faces) on 16 vCPUs, summing to 4.9 min.", "r²SCAN relaxation in a fixed cell (30 atoms, 25 k-points, cell with vacuum, 4 steps): 63 s on 16 vCPUs (AMD EPYC).", "r²SCAN single point, 2 runs: 2.5 min (15 atoms, 441 k-points) and 3.2 min (30 atoms, 49 k-points, cell with vacuum) on 4 vCPUs (Intel Xeon 6975P-C).", "r²SCAN single point (30 atoms, 264 k-points): 2.8 min on 16 vCPUs (Intel Xeon).", "r²SCAN relaxation in a fixed cell, 5 runs (cell with vacuum): from 42 s (30 atoms, 16 k-points, 4 steps) to 3.0 min (60 atoms, 12 k-points, 5 steps) on 16 vCPUs (AMD EPYC), summing to 9.6 min.", "r²SCAN single point, 8 runs: from 41 s (30 atoms, 36 k-points, cell with vacuum) to 3.0 min (60 atoms, 24 k-points, cell with vacuum) on 16 vCPUs (AMD EPYC), summing to 14 min.", "Together these used 8.9 vCPU-hours.", "These runs were for 6 cuts of its faces together."]}}